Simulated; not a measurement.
{"formula": "In3SbSe6", "space_group": "P2_1/m", "property": "dielectric response", "method": {"name": "r²SCAN perturbation theory for the field, and r²SCAN+rVV10 finite displacements for the vibrations, at 0 K", "program": "dft", "known_error": "In our tests against measurements, in r²SCAN, electronic permittivities of main-group and closed-shell compounds were typically 4% too high (65 crystals)."}, "notes": ["In our tests on crystals that have gaps under 1.5 eV and no Pb or Bi, the electronic permittivity was up to 40% off.", "The indices and the reflectance, at normal incidence, hold well below the gap and above the vibrations, and the polarisability is by Clausius and Mossotti's relation. A single permittivity is a mean over directions, and the single index and the reflectance follow from the mean electronic permittivity. The principal indices are listed lowest first, and the birefringence is their spread.", "Tensors have x along a and y in the plane of a and b, and a Born tensor is that of the atom at its site's listed position, with a row for each direction of the field. An element's sites are numbered in the structure's order.", "The listed frequencies are harmonic, at Γ and transverse, with each degenerate set given once, and a negative one is imaginary. Stability away from Γ wasn't calculated.", "The values leave out spin–orbit coupling.", "The remaining notes are on the crystal's structure and ground state.", "Without spin–orbit coupling, a narrow gap in r²SCAN+rVV10 of a compound of Sb, Te, Hg or Tl can be too wide as well as too narrow."], "caution": "Some of these results are doubtful; see the notes after them.", "values": {"static_permittivity": null, "electronic_permittivity": 12.7, "ionic_permittivity": null, "refractive_index": 3.57, "principal_refractive_indices": [3.34, 3.482, 3.856], "birefringence": 0.517, "reflectance_below_the_gap": 0.316, "electronic_polarisability_Å3_per_formula_unit": 49.0, "static_permittivity_tensor": null, "electronic_permittivity_tensor": [[11.3, 0, -0.4], [0, 14.9, 0], [-0.4, 0, 12.0]], "born_charges_e": [{"site": "In1", "mean": 3.93, "tensor": [[3.83, 0, 0.79], [0, 4.35, 0], [-0.27, 0, 3.61]]}, {"site": "In2", "mean": 3.77, "tensor": [[2.3, 0, -0.29], [0, 4.67, 0], [-1.51, 0, 4.34]]}, {"site": "In3", "mean": 3.67, "tensor": [[3.25, 0, -1.08], [0, 4.35, 0], [-0.67, 0, 3.4]]}, {"site": "Sb", "mean": 5.4, "tensor": [[2.85, 0, 0.05], [0, 8.36, 0], [0.84, 0, 4.99]]}, {"site": "Se1", "mean": -1.97, "tensor": [[-1.9, 0, -0.94], [0, -2.13, 0], [-0.85, 0, -1.89]]}, {"site": "Se2", "mean": -2.45, "tensor": [[-3.24, 0, 0.11], [0, -2.5, 0], [0.6, 0, -1.6]]}, {"site": "Se3", "mean": -2.93, "tensor": [[-2.97, 0, 0.35], [0, -3.22, 0], [0.18, 0, -2.59]]}, {"site": "Se4", "mean": -3.57, "tensor": [[-1.05, 0, 0.45], [0, -6.3, 0], [1.58, 0, -3.36]]}, {"site": "Se5", "mean": -2.12, "tensor": [[-1.97, 0, 0.44], [0, -2.07, 0], [0.43, 0, -2.33]]}, {"site": "Se6", "mean": -3.73, "tensor": [[-1.11, 0, 0.12], [0, -5.51, 0], [-0.32, 0, -4.57]]}], "infrared_active_frequencies_cm-1": [-57, 24, 35, 47, 63, 65, 67, 75, 90, 93, 99, 106, 126, 136, 142, 148, 151, 160, 161, 163, 164, 171, 180, 181, 204, 206, 209], "permittivity_that_each_adds": null, "other_optical_frequencies_cm-1": [-15, 34, 35, 37, 41, 46, 57, 63, 65, 73, 89, 95, 99, 99, 129, 133, 142, 146, 153, 158, 162, 164, 167, 167, 170, 181, 196, 200, 211, 214], "highest_polar_longitudinal_frequency_cm-1": 218}, "structure": {"cell": {"a": 11.58, "b": 3.947, "c": 12.878, "beta": 118.8}, "sites": [["In", "2e", 0.0666, 0.25, 0.3834], ["In", "2e", 0.2673, 0.25, 0.0463], ["In", "2e", 0.6424, 0.25, 0.6897], ["Sb", "2e", 0.2742, 0.25, 0.763], ["Se", "2e", 0.0497, 0.25, 0.7762], ["Se", "2e", 0.3163, 0.25, 0.4353], ["Se", "2e", 0.4863, 0.25, 0.2578], ["Se", "2e", 0.6419, 0.25, 0.0564], ["Se", "2e", 0.8538, 0.25, 0.9033], ["Se", "2e", 0.8538, 0.25, 0.4183]], "relaxed_in": "r²SCAN+rVV10", "starting_structure": "a calculated one from the Alexandria database"}, "ground_state": {"method": "r²SCAN+rVV10", "program": "dft", "energy_above_hull_meV_per_atom": 50, "magnetic_order": "none"}, "notes_on_the_results": {"notes": ["Light that passes straight through the layers has indices of 3.481 and 3.856, which differ by 0.375. The least direct gap is only 1.01 eV in r²SCAN+rVV10, whose gaps are usually too narrow, so the electronic permittivity and the figures that grow with it may be too large. In our tests r²SCAN's ε∞ was 7% above measurement in GaAs, but 29% in Cu₂O, whose band edge has d states.", "The static permittivity is too unsure to count as a result. A vibration at Γ is imaginary, at 57i cm⁻¹, so in r²SCAN+rVV10 the crystal would distort, unless zero-point motion or heat holds it. The ions' response holds only at a minimum. Moving the atoms along the vibration at 57i cm⁻¹ would lower the space group to P2_1. From the electrons and the real vibrations alone, the static permittivity would be 23.1 along b, and from 16.6 to 40.0 in the plane of a and c, with a mean of 26.6. That leaves out a polar vibration that came out imaginary or at zero, so a real crystal's value may be far higher for a field along that vibration's dipole.", "The lowest optical vibration's kinetic energy is 54% Se and 41% Sb, and the highest one's 60% Se and 36% In.", "By site, the lowest vibration's kinetic energy is 41% Sb, 28% Se4 and 19% Se6.", "The structure's symmetry forbids piezoelectricity.", "The remaining notes are on the crystal's structure and ground state.", "The crystal's relaxation moved far from the starting structure."]}, "run_times": {"this_property": ["r²SCAN+rVV10 finite-difference Γ-point phonons with their ground state (20 atoms, 48 k-points): 13 min on 16 vCPUs (Intel Xeon).", "r²SCAN DFPT permittivity and Born charges with their ground state (20 atoms, 48 k-points, 144-point k-mesh for the density and further k-points of its own for the field's response): 4.2 min on 16 vCPUs (AMD EPYC).", "Together these used 4.5 vCPU-hours."]}}